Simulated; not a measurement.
{"formula": "Tl2BrCl", "space_group": "Fm-3m", "property": "spin–orbit splittings at the band edges", "method": {"name": "r²SCAN with spin–orbit coupling", "program": "dft", "known_error": "In our tests on 11 semiconductors with no atom heavier than tellurium, r²SCAN's split-off energies were typically 5% under the measured ones (in Carrier and Wei, arXiv:cond-mat/0403409), while its gaps are usually too narrow, and its spin splittings have had only one test against measurement (Sakano et al., arXiv:1205.3005)."}, "notes": ["The bands, and so the gap, were made self-consistent with spin–orbit coupling, with no atom moved.", "The crystal has an inversion, which with time reversal keeps every level twofold, so no band's spins are split.", "The remaining notes are on the crystal's structure and ground state.", "Without spin–orbit coupling, the gap in r²SCAN+rVV10 of a halide of Tl or Pb is typically about 10% too narrow.", "With spin–orbit coupling a gap in r²SCAN+rVV10 is usually too narrow, so it needn't be nearer the real one than the gap without."], "structure": {"cell": {"a": 7.746}, "sites": [["Tl", "8c", 0.25, 0.25, 0.25], ["Br", "4a", 0, 0, 0], ["Cl", "4b", 0.5, 0.5, 0.5]], "relaxed_in": "r²SCAN+rVV10", "starting_structure": "a calculated one from the Alexandria database"}, "values": {"r²SCAN_gap_without_the_coupling_eV": 2.26, "r²SCAN_gap_with_the_coupling_eV": 1.57, "valence_top_at": "X", "conduction_bottom_at": "Γ", "valence_spin_splitting_meV": 0, "valence_spin_splitting_coefficient_α_eV_Å": 0, "conduction_spin_splitting_meV": 0, "conduction_spin_splitting_coefficient_α_eV_Å": 0}, "ground_state": {"method": "r²SCAN+rVV10", "program": "dft", "energy_above_hull_meV_per_atom": 6, "magnetic_order": "none"}, "notes_on_the_results": {"notes": ["Without the coupling, neither edge is a threefold level that lies clear of the other bands, so no split-off energy is given."]}, "run_times": {"this_property": ["r²SCAN single point, 2 runs (4 atoms): 5 s (5×5×5 k-mesh) and 5 s (7×7×7 k-mesh) on 4 vCPUs (Intel Xeon).", "r²SCAN single point with band energies, 2 runs (4 atoms, 5×5×5 k-mesh): 5 s (bands at 4 k-points) and 9 s (bands at 33 k-points) on 4 vCPUs (Intel Xeon).", "r²SCAN+SOC single point with band energies (4 atoms, 5×5×5 k-mesh, with a search for the band edges over many further k-points): 5 s on 16 vCPUs (Intel Xeon).", "Together these used 2.9 vCPU-minutes."]}}